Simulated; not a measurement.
{"material": "amorphous Hf₈₉Y₁₁ oxide", "nominal_atomic_percent": {"Hf": 30.22, "O": 66.04, "Y": 3.74}, "how_its_cells_were_made": "The learned potential PET-MAD-S 1.6 cooled 6 melts of about 101 atoms (starting temperature 4300 to 4500 K) at 96 to 280 K/ps, with its pressure corrected to DFT's, to 45% of their starting temperature, and then to 300 K in a few ps. VASP, in r²SCAN+rVV10 without spin, then relaxed each glass's atoms and volume at 0 K. Springs kept the hot anions from pairing. So fast a quench leaves more disorder than a real glass has, and the composition may really crystallise or unmix.", "cell": "Number 5 of 6. One cell's values scatter about the glass's.", "atoms_in_the_cell": {"Hf": 31, "O": 68, "Y": 4}, "structure": {"method": "A learned potential's quench, last relaxed in r²SCAN+rVV10 by our DFT code.", "cubic_cell_side_angstrom": 10.826, "positions_angstrom": {"Hf": [[4.73, 0.17, 5.87], [5.66, 5.59, 8.33], [10.23, 8.39, 8.32], [9.79, 0.16, 5.7], [1.42, 4.42, 1.69], [4.0, 8.06, 9.23], [9.86, 2.59, 0.47], [5.09, 6.73, 5.6], [9.14, 3.54, 4.26], [0.77, 5.18, 5.6], [1.75, 2.47, 4.21], [9.01, 5.85, 10.68], [9.62, 7.68, 4.35], [8.7, 0.43, 9.08], [6.34, 8.54, 0.53], [8.11, 0.91, 2.69], [5.31, 0.45, 9.28], [2.86, 1.9, 0.7], [6.92, 5.64, 2.7], [4.27, 5.47, 0.46], [6.69, 9.22, 3.83], [1.81, 8.2, 5.77], [6.98, 2.36, 7.09], [9.49, 9.44, 0.95], [6.45, 3.02, 0.16], [3.78, 7.4, 2.79], [2.64, 9.57, 0.63], [0.04, 2.61, 7.58], [8.68, 5.59, 7.01], [3.8, 3.17, 6.73], [0.84, 10.1, 3.0]], "O": [[5.59, 3.53, 7.96], [8.12, 3.8, 6.29], [6.58, 1.87, 1.84], [5.56, 2.39, 5.68], [8.68, 5.65, 1.82], [10.53, 4.72, 7.54], [5.47, 4.16, 1.7], [4.54, 9.74, 8.14], [2.34, 8.73, 2.64], [9.49, 7.42, 6.66], [2.54, 0.51, 10.16], [10.24, 1.99, 9.4], [6.01, 7.56, 9.49], [0.92, 2.45, 1.14], [0.97, 8.99, 7.42], [3.37, 1.69, 5.12], [10.5, 6.77, 9.47], [6.41, 0.32, 7.15], [8.95, 1.51, 7.26], [9.21, 2.65, 2.42], [0.68, 9.71, 0.93], [9.49, 5.5, 4.94], [8.53, 9.58, 4.71], [3.0, 9.91, 5.96], [7.53, 9.78, 1.89], [8.9, 9.82, 7.47], [0.57, 0.78, 6.98], [8.34, 7.85, 0.2], [9.92, 9.77, 9.76], [7.03, 1.8, 9.25], [0.51, 4.14, 3.46], [7.56, 7.29, 3.86], [7.19, 3.95, 3.78], [2.78, 4.01, 0.11], [8.33, 3.8, 10.78], [5.98, 0.33, 4.06], [3.7, 7.59, 0.54], [3.41, 7.5, 4.79], [4.76, 1.89, 10.66], [9.86, 10.8, 2.51], [5.28, 8.72, 2.47], [2.59, 0.37, 2.01], [2.22, 8.85, 9.56], [1.67, 6.42, 6.96], [5.69, 8.92, 5.56], [8.8, 0.82, 0.41], [0.76, 6.88, 4.54], [5.14, 6.04, 3.72], [5.75, 4.71, 10.15], [2.85, 5.75, 2.06], [7.92, 5.61, 8.87], [4.56, 7.36, 7.45], [4.53, 5.07, 6.51], [2.43, 4.05, 5.37], [4.02, 1.29, 7.67], [0.21, 9.29, 4.9], [3.67, 5.94, 9.31], [10.13, 8.27, 2.55], [10.79, 3.07, 5.56], [4.73, 9.79, 10.7], [8.62, 1.49, 4.64], [6.84, 6.53, 6.75], [0.01, 4.74, 0.23], [5.96, 6.63, 1.2], [1.96, 3.31, 7.95], [2.98, 2.97, 2.64], [7.03, 10.05, 9.59], [0.6, 0.86, 4.27]], "Y": [[5.27, 2.67, 3.46], [6.72, 8.85, 7.59], [1.47, 5.33, 8.97], [2.24, 10.66, 8.06]]}}, "density": {"method": "The volume that VASP's r²SCAN+rVV10 gave after the learned potential's quench.", "known_error": "It was 4% from the measured density (root mean square) in 45 oxide glasses and dense films.", "g_per_cm3": 9.13}, "thermal_conductivity": {"method": "Calculated by the harmonic theory of Allen and Feldman, in r²SCAN+rVV10 without spin, by our plane-wave PAW DFT code. That relaxed the cell's atoms again at its volume, to 0.003 eV/Å, and found its force constants by perturbation theory, at 500 eV and Γ. They were interpolated to 4×4×4 wavevectors, with the long-ranged forces of the Born charges. A mode's diffusivity sums its couplings to the others by the heat flux, and we gave that sum's delta function a Gaussian's standard deviation of 1.1 meV, which is four spacings of the lower half of the modes. The modes have Bose–Einstein statistics, and the structure is frozen at every temperature. Anharmonicity, the long free paths of sound waves, any electrons' heat and a film's interfaces are left out.", "known_error": "It usually reads low, and it failed its check on films. For about 55 bulk oxide glasses at room temperature, it gave a median 0.8 of the measured value, and 0.65 to 1.1 for eight in ten. About a quarter of those were measured as diffusivities, which we multiplied by our own heat capacities. For 19 oxide and nitride films the median was 0.8 too, but that range was 0.5 to 1.6, and it predicted the changes between one laboratory's films no better than assuming none. In–Zn and In–Ga–Zn oxides read 0.45 to 0.75, and no oxide of Hf or Zr could be checked. Other temperatures are nearly unchecked, and the cold values can be much lower still, as Si₃N₄'s was at 100 K.", "at_300_k_w_per_m_k": 0.887, "along_x_y_and_z_at_300_k_w_per_m_k": [0.84, 0.959, 0.863], "by_temperature_w_per_m_k": {"100 K": 0.429, "150 K": 0.599, "200 K": 0.728, "250 K": 0.821, "300 K": 0.887, "400 K": 0.971, "500 K": 1.02, "600 K": 1.04}}, "dielectric_response": {"method": "Perturbation theory in r²SCAN+rVV10 by our DFT code, on a shifted 2×2×2 mesh, with the ions' part from the harmonic modes at Γ. One soft mode can dominate that part in a cell.", "known_error": "These weren't themselves checked against measurements. In 356 oxide cells both constants were a median 2% above those of a method in VASP, whose static constant erred by about 25% against measured oxides. That one was 1.6 to 1.8 times too high for five of nine films with much La or Zr, and only 0.4 to 0.6 of the four highest measured constants, those of Nb₂O₅, SrTa₂O₆, LaLuO₃ and a bismuth borate.", "electronic_dielectric_constant": 4.41, "static_dielectric_constant": 21.2, "mean_born_charges_e": {"Hf": 5.02, "O": -2.52, "Y": 3.95}}, "notes_on_the_results": {"remarks": ["1 of the 6 melts showed Bragg peaks at first, and ended amorphous only when cooled again, faster."]}, "run_times": ["r²SCAN+rVV10 relaxation, perturbation theory with a field and Allen–Feldman sums in our DFT code (103 atoms): 875 s on 16 vCPUs (AMD EPYC)."]}